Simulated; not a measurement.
{"formula": "Fe(H2PO4)3", "space_group": "R-3c", "property": "band gap and magnetic moments under pressure", "method": {"name": "r²SCAN+U (U = 2.5 eV on Fe), from cells of slightly less and more volume with the shape and atoms relaxed, at 0 K", "program": "dft", "known_error": "In our tests of r²SCAN on nine mostly stiff crystals without moments, the gap's dE/d ln V was on average 1.0 eV from the measured one and its dE/dP 7 meV per GPa, though a soft crystal's error per GPa can be many times that, and those tests say nothing of a magnet's slopes."}, "notes": ["The remaining notes are on the crystal's structure and ground state.", "In our tests on oxides, the gap in r²SCAN with a U missed measured ones by 0.5 eV on average, and was about as often too wide as too narrow.", "r²SCAN+U can choose the wrong magnetic order, or give one to a crystal that really has none."], "caution": "Some of these results are doubtful; see the notes after them.", "values": {"gap_slope_with_pressure_meV_per_GPa": null, "gap_slope_with_log_volume_eV": null, "least_direct_gap_slope_with_log_volume_eV": null, "log_moment_slope_with_log_volume": 0.01, "hydrostatic_bulk_modulus_GPa": 40.0}, "structure": {"cell": {"a": 9.043, "c": 22.833}, "sites": [["Fe", "6b", 0, 0, 0], ["H", "36f", 0.1398, 0.2626, 0.386], ["P", "18e", 0.4537, 0, 0.25], ["O", "36f", 0.0634, 0.4235, 0.5369], ["O", "36f", 0.0546, 0.2017, 0.0516]], "relaxed_in": "r²SCAN+U (U = 2.5 eV on Fe)", "starting_structure": "a calculated one from the Materials Project"}, "ground_state": {"method": "r²SCAN+U", "program": "dft", "energy_above_hull_meV_per_atom": 22, "band_gap_eV": 3.27, "magnetic_order": "antiferromagnetic"}, "notes_on_the_results": {"notes": ["With 2% less and more volume (steps of 0.02 in ln V), and the shape and atoms relaxed, in the same magnetic order, the pressure changes by +0.83 and −0.77 GPa, which is a bulk modulus of 40.0 GPa. Each 1% of volume changes a by 0.34% and c by 0.32%.", "The r²SCAN+U gap changes by +27 meV when squeezed and by −37 meV when stretched. Those make no single slope. The squeezed side alone gives a dE/d ln V of −1.37 eV and the stretched side −1.84, and neither counts as a result.", "The least direct gap changes by +28 meV when squeezed and by −37 meV when stretched. Those make no single slope. The squeezed side alone gives a dE/d ln V of −1.39 eV and the stretched side −1.86, and neither counts as a result.", "The integral of the spin density's size, which is 0.22 μB per atom, changes by −0.02% when squeezed and by +0.02% when stretched, so d ln m/d ln V is 0.01.", "The remaining notes are on the crystal's structure and ground state.", "The crystal's relaxation moved far from the starting structure."]}, "run_times": {"this_property": ["r²SCAN+U relaxation in a fixed cell, 7 runs (44 atoms, 4×4×4 k-mesh, spin-polarised): from 25 s (2 steps) to 57 s (7 steps) on 16 vCPUs (AMD EPYC), summing to 4.3 min.", "r²SCAN+U single point with band energies, 3 runs (44 atoms, 4×4×4 k-mesh, bands at 30 k-points, spin-polarised): 26 to 32 s each on 16 vCPUs (AMD EPYC), summing to 89 s.", "Together these used 92 vCPU-minutes."]}}